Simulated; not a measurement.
{"formula": "Bi3AsS6", "space_group": "P2_1/m", "property": "surface energy and band edges", "of": {"face": "(0 0 1)", "terminations": ["S, with Bi at 0.81 Å beneath it as cut", "S, with Bi at 0.63 Å and S at 1.17 Å beneath it as cut"]}, "method": {"name": "r²SCAN+rVV10 on a slab, with HSE06 for the band edges that are marked so", "program": "dft", "known_error": "In our tests on ten faces, ionisation energies were on average 0.4 eV off in HSE06 and 0.8 in r²SCAN, and up to 1.1 and 1.7 too low (MgO), and seven faces' affinities 0.3 and 0.4 eV off on average, and up to 0.9 and 1.2; the surface energy is untested."}, "notes": ["Layers, chains or molecules can stay where the learned potential left them, with forces under the limit, so the outer atoms' moves are unsure.", "The slab's two sides differ, so its energy and stress are their means, and any pair of numbers is in the order of the terminations.", "The slab is bare and stoichiometric. A learned potential (PET-OMat) chose its cut and starting positions, from which r²SCAN+rVV10 relaxed it, with its middle held. A reconstruction may have been missed.", "The remaining notes are on the crystal's structure and ground state.", "The ground state's two gaps alone don't show whether spin–orbit coupling has inverted the bands.", "Without spin–orbit coupling, the gap in r²SCAN+rVV10 of a compound of Pb, Bi or Po can be far wider than the real one, as it is in PbTe and Bi₂Te₃."], "caution": "Some of these results are doubtful; see the notes after them.", "structure": {"cell": {"a": 11.838, "b": 3.875, "c": 11.789, "beta": 108.04}, "sites": [["Bi", "2e", 0.0411, 0.25, 0.3344], ["Bi", "2e", 0.4315, 0.25, 0.8499], ["Bi", "2e", 0.6553, 0.25, 0.5718], ["As", "2e", 0.8092, 0.25, 0.0406], ["S", "2e", 0.0577, 0.25, 0.8986], ["S", "2e", 0.2282, 0.25, 0.2622], ["S", "2e", 0.3945, 0.25, 0.0667], ["S", "2e", 0.4352, 0.25, 0.6079], ["S", "2e", 0.7528, 0.25, 0.2061], ["S", "2e", 0.8723, 0.25, 0.5096]], "relaxed_in": "r²SCAN+rVV10", "starting_structure": "a calculated one from the Alexandria database", "slab": {"atoms": 40, "thickness_A": 22.4, "surface_cell": {"a": 3.88, "b": 11.84, "gamma": 90.0}}}, "values": {"mean_surface_energy_J_per_m2": 0.32, "ionisation_energy_eV": [5.49, 5.51], "electron_affinity_eV": [4.8, 4.83], "ionisation_energy_hse06_eV": [5.69, 5.72], "electron_affinity_hse06_eV": [4.64, 4.66], "mean_tensile_surface_stress_averaged_over_directions_N_per_m": 0.3, "outer_atoms_move_out_from_slab_middle_A": [{"S": -0.02}, {"S": 0.03}]}, "ground_state": {"method": "r²SCAN+rVV10", "program": "dft", "energy_above_hull_meV_per_atom": 71, "magnetic_order": "none"}, "notes_on_the_results": {"notes": ["The cut breaks 2.2 Bi–S (2.87 Å) bonds per nm², besides 6.5 Bi–S (3.27 to 3.28 Å) contacts, for the two new faces together.", "The values leave out spin–orbit coupling, which takes the crystal's gap from 0.68 to 0.60 eV, and can move both band edges. If it inverts the bands, the real face may have states that cross the gap."]}, "run_times": {"this_property": ["The learned potential PET-OMat, first guess at the structure, which DFT may not use (20 atoms): 15 s on 4 vCPUs (AMD EPYC).", "The learned potential PET-OMat, screening and relaxations of candidate slabs, 3 runs (at most 128 atoms): from 72 s (1 face) to 6.2 min (12 faces) on 16 vCPUs (Intel Xeon), summing to 8.7 min.", "r²SCAN+rVV10 relaxation in a fixed cell, 6 runs (cell with vacuum): from 24 s (20 atoms, 12 k-points, 6 steps) to 96 s (60 atoms, 12 k-points, 9 steps) on 16 vCPUs (Intel Xeon), summing to 5.9 min.", "r²SCAN+rVV10 single point, 12 runs: from 8 s (40 atoms, 5 k-points, cell with vacuum) to 93 s (60 atoms, 24 k-points, cell with vacuum) on 16 vCPUs (Intel Xeon), summing to 6.8 min.", "r²SCAN+rVV10 single point (20 atoms, 10 k-points, cell with vacuum): 29 s on 4 vCPUs (Intel Xeon).", "r²SCAN+rVV10 single point with band energies, 5 runs: from 10 s (20 atoms, 36 k-points, bands at 1 k-point) to 2.3 min (60 atoms, 16 k-points, bands at 15 k-points, cell with vacuum) on 16 vCPUs (Intel Xeon), summing to 5.4 min.", "HSE06 single point with band energies (20 atoms, 36 k-points, bands at 3 k-points): 27 s on 32 vCPUs (AMD EPYC).", "HSE06 single point, 3 runs (cell with vacuum): from 51 s (20 atoms, 10 k-points) to 2.6 min (40 atoms, 10 k-points) on 16 vCPUs (Intel Xeon), summing to 5.8 min.", "Together these used 9.0 vCPU-hours.", "These runs were for 3 cuts of its faces together."]}}